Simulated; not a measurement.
{"formula": "Co3Ge", "space_group": "Cmcm", "property": "magnetic moments under pressure", "method": {"name": "r²SCAN, from cells of slightly less and more volume with the shape and atoms relaxed, at 0 K", "program": "dft", "known_error": "In our tests of r²SCAN on three strongly magnetic metals, the net moment's fall with pressure was within 12% of the measured one in two of them, but three times too small in YFe₂, and in 29 crystals whose d ln m/d ln V was 1 or more, another meta-GGA found no magnetic order in half, and typically differed by a factor of two in the rest."}, "notes": ["The remaining notes are on the crystal's structure and ground state.", "r²SCAN puts the magnetic metals Cr, Fe and Co too low in energy beside many of their compounds, so one that has been made can seem unstable, most of all where that element is among its competing phases.", "r²SCAN can give a metal moments that are too large, or that the real one lacks, and can choose the wrong order."], "structure": {"cell": {"a": 6.019, "b": 7.812, "c": 3.842}, "sites": [["Co", "4c", 0, 0.1068, 0.25], ["Co", "8g", 0.2311, 0.3816, 0.25], ["Ge", "4c", 0, 0.6532, 0.25]], "relaxed_in": "r²SCAN", "starting_structure": "a calculated one from the Open Quantum Materials Database"}, "values": {"log_moment_slope_with_log_volume": 1.33, "hydrostatic_bulk_modulus_GPa": 188}, "ground_state": {"method": "r²SCAN", "program": "dft", "energy_above_hull_meV_per_atom": 60, "magnetic_order": "ferromagnetic"}, "notes_on_the_results": {"notes": ["With 2% less and more volume (steps of 0.02 in ln V), and the shape and atoms relaxed, in the same magnetic order, the pressure changes by +3.96 and −3.55 GPa, which is a bulk modulus of 188 GPa. Each 1% of volume changes a by −0.03%, b by 0.57% and c by 0.46%.", "The integral of the spin density's size, which is 1.23 μB per atom, changes by −2.62% when squeezed and by +2.71% when stretched, so d ln m/d ln V is 1.33. The net moment changes by −0.117 and +0.122 μB per formula unit.", "The remaining notes are on the crystal's structure and ground state.", "Another structure of this formula, one built by analogy with a form of Fe₃Ge, in space group Fm-3m, lies 25 meV per atom below the crystal."]}, "run_times": {"this_property": ["r²SCAN relaxation in a fixed cell, 6 runs (8 atoms, 1,000 k-points, spin-polarised): from 29 s (3 steps) to 33 s (2 steps) on 16 vCPUs (AMD EPYC), summing to 3.1 min."]}}